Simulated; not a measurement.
{"formula": "Mo2FePt", "space_group": "Pmmm", "property": "magnetic ground state among collinear orders", "method": {"name": "r²SCAN", "program": "dft", "known_error": "On metals of V to Ni other than oxides and halides in our tests, it told rightly whether a magnet has a net moment or is an antiferromagnet in 82 of 96, made strong magnets' net moments 14% too large on average, and gave moments to 13 of 22 that have no magnetic order. Its competing phases and elements may have used any of our builds. Put on one zero, their energies agreed within 0.13 meV per atom in nine of ten, but about one magnetic run in fifty ended in another state."}, "notes": ["The moments are spins alone, and a site's is that within a sphere whose radius is about 0.4 of its atom's shortest bond.", "The values with spin–orbit coupling rest on a further run, with no atom moved and the spins started along c. All the others leave it out.", "r²SCAN puts the magnetic metals Cr, Fe and Co too low in energy beside many of their compounds, so one that has been made can seem unstable, most of all where that element is among its competing phases.", "Plain r²SCAN's moments in the antiferromagnetic metals that we tested were about right where the measured ones are large, but 1 to 2 μB too high where those are about 2 μB or less. Plain r²SCAN also gives moments, small or large, to many metals that have no magnetic order."], "caution": "Some of these results are doubtful; see the notes after them.", "values": {"magnetic_order": "antiferromagnetic", "kind_of_order_is_decided_in_this_method": true, "net_moment_μB_per_formula_unit": 0.0, "site_moments_μB": {"Fe": [2.5, -2.5]}, "with_spin_orbit": {"sizes_of_spin_moments_μB": {"Fe": 2.5}}, "without_it_on_the_same_k_points": {"sizes_of_spin_moments_μB": {"Fe": 2.51}}, "list_of_orders": [{"order": "the ground state's order (spins opposed in none of the Fe–Fe pairs at 2.71 Å, all at 3.91 Å, none at 5.43 Å and all at 5.46 Å)", "energy_meV_per_magnetic_atom": -131}, {"order": "spins opposed in none of the Fe–Fe pairs at 2.71 Å, all at 3.91 Å, none at 5.43 Å and half at 5.46 Å", "energy_meV_per_magnetic_atom": -118}, {"order": "spins opposed in none of the Fe–Fe pairs at 2.71 Å, all at 3.91 Å, none at 5.43 Å and none at 5.46 Å", "energy_meV_per_magnetic_atom": -106}, {"order": "spins opposed in half of the Fe–Fe pairs at 2.71 Å, all at 3.91 Å, all at 5.43 Å and all at 5.46 Å", "energy_meV_per_magnetic_atom": -81}, {"order": "spins opposed in all of the Fe–Fe pairs at 2.71 Å, all at 3.91 Å, none at 5.43 Å and all at 5.46 Å", "energy_meV_per_magnetic_atom": -27}, {"order": "parallel spins", "energy_meV_per_magnetic_atom": 0}]}, "structure": {"cell": {"a": 2.699, "b": 3.942, "c": 5.426}, "sites": [["Mo", "2q", 0, 0, 0.232], ["Fe", "1f", 0.5, 0.5, 0], ["Pt", "1h", 0.5, 0.5, 0.5]], "relaxed_in": "r²SCAN", "starting_structure": "a calculated one from the Alexandria database"}, "ground_state": {"method": "r²SCAN", "program": "dft", "energy_above_hull_meV_per_atom": 140}, "notes_on_the_results": {"notes": ["By their coarse meshes of k-points, the list's energies can be several meV off.", "Spins are parallel out to 2.70 Å, and opposed in all of the Fe–Fe pairs at 3.94 Å and in all at 4.78 Å. The spins form alternating (011) layers, 3.2 Å apart.", "This is the lowest state found from 12 collinear starts. The list's distances and energies, per Fe, are from rougher runs with fewer k-points, on the structure relaxed from parallel spins. With the two compared states relaxed and with the full k-points, this state lies 137 meV per Fe below parallel spins. The list leaves out further states, from −21 up."]}}